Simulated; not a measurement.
{"formula": "Mg2SeS", "space_group": "P-4m2", "property": "Seebeck coefficient against doping and temperature", "of": {"carriers": "holes"}, "method": {"name": "Boltzmann equation at a constant relaxation time, on HSE06's bands with spin–orbit coupling, as our own script fitted them to its levels and r²SCAN's", "program": "The DFT code and BoltzTraP2 26.3.1", "known_error": "In our only tests with gaps over 1 eV in r²SCAN, on three oxides and TiCoSb, whose gaps reach 2.2 eV, it fell short of all 14 measured coefficients, typically by a third."}, "notes": ["BoltzTraP2 interpolated the bands from 272 k-points that symmetry leaves distinct, and misses further points near the edges by about 1 meV.", "Each mass is that of one parabolic band with as many holes and the same conductivity or Seebeck coefficient.", "The values without an axis are for grains of all orientations side by side.", "While one sign of carrier conducts, the coefficient depends on how the relaxation time changes with energy, and not on its length. The second set of values has scattering in proportion to the density of states, which in doped crystals missed measurements by more, nearly always falling short, and sometimes had the wrong sign.", "Doping only moves the Fermi level in the static crystal's bands, which is crude at 10²¹ per cm³. Phonon drag and polarons are left out, and whether the crystal can be so doped or so heated isn't calculated.", "The remaining notes are on the crystal's structure and ground state.", "The gap in r²SCAN is typically 20 to 30% too narrow, by our tests."], "caution": "Some of these results are doubtful; see the notes after them.", "structure": {"cell": {"a": 4.106, "c": 5.797}, "sites": [["Mg", "2g", 0, 0.5, 0.2627], ["Se", "1a", 0, 0, 0], ["S", "1c", 0.5, 0.5, 0.5]], "relaxed_in": "r²SCAN", "starting_structure": "a calculated one from the Materials Project"}, "values": {"net_doping_per_cm3": [1e+18, 1e+19, 1e+20, 1e+21], "seebeck_coefficient_microvolt_per_K": {"300 K": [588, 395, 236, 129], "600 K": [758, 560, 367, 191], "900 K": [814, 615, 418, 226]}, "seebeck_coefficient_with_scattering_by_density_of_states_microvolt_per_K": {"300 K": [432, 240, 92, 46], "600 K": [604, 407, 224, 109], "900 K": [707, 509, 317, 162]}, "seebeck_coefficient_by_axis_microvolt_per_K": {"a": {"300 K": [587, 395, 239, 136], "600 K": [765, 567, 374, 197], "900 K": [818, 620, 423, 230]}, "c": {"300 K": [591, 397, 226, 95], "600 K": [724, 526, 332, 156], "900 K": [784, 586, 389, 201]}}, "conductivity_over_relaxation_time_1e18_per_ohm_m_s": {"300 K": [0.021, 0.21, 1.9, 18], "600 K": [0.018, 0.18, 1.8, 17], "900 K": [0.017, 0.17, 1.7, 16]}, "conductivity_over_relaxation_time_by_axis_1e18_per_ohm_m_s": {"a": {"300 K": [0.026, 0.25, 2.3, 23], "600 K": [0.023, 0.23, 2.3, 22], "900 K": [0.021, 0.21, 2.1, 21]}, "c": {"300 K": [0.013, 0.13, 1.2, 9.7], "600 K": [0.0094, 0.093, 0.91, 7.7], "900 K": [0.0073, 0.073, 0.72, 6.4]}}, "fermi_level_below_the_valence_band_top_eV": {"300 K": [-0.09, -0.03, 0.04, 0.14], "600 K": [-0.28, -0.16, -0.04, 0.1], "900 K": [-0.5, -0.32, -0.14, 0.06]}, "conductivity_mass_in_electron_masses": {"300 K": [1.3, 1.3, 1.5, 1.5], "600 K": [1.5, 1.5, 1.6, 1.6], "900 K": [1.7, 1.7, 1.7, 1.8]}, "seebeck_mass_in_electron_masses": {"300 K": [2.1, 2.2, 2.8, 4.9], "600 K": [3.9, 3.9, 4.0, 4.4], "900 K": [4.0, 4.0, 4.0, 4.0]}, "highest_power_factor_over_relaxation_time_1e10_W_per_m_K2_s": {"300 K": 31, "600 K": 64, "900 K": 82}, "doping_at_that_power_factor_per_cm3": {"300 K": 1e+21, "600 K": 1e+21, "900 K": 1e+21}, "seebeck_coefficient_at_that_power_factor_microvolt_per_K": {"300 K": 129, "600 K": 191, "900 K": 226}, "gap_of_these_bands_eV": 3.72}, "ground_state": {"method": "r²SCAN", "program": "dft", "energy_above_hull_meV_per_atom": 26, "magnetic_order": "none"}, "notes_on_the_results": {"notes": ["The bands are r²SCAN's, corrected by a fit to HSE06's own levels at 63 k-points. Near the edges the fit misses a point that is left out of it by about 1 meV, on average.", "The bands have a gap of 3.72 eV, against a gap of 3.38 eV in r²SCAN with spin–orbit coupling.", "Within 0.3 eV of their top, the valence bands have maxima at Γ (one valley), at Γ (one valley, 0.09 eV lower) and at R (2 valleys, 0.15 eV lower). Valleys with a barrier of under 15 meV between them count as one.", "The highest power factor is sought among the dopings of 10¹⁷ to 10²¹ per cm³ that give the coefficient the carriers' own sign, and leave the Fermi level within 0.5 eV of the gap. At 300, 600 and 900 K it is still rising at one of those limits."]}, "run_times": {"this_property": ["r²SCAN+SOC single point with band energies, 3 runs (4 atoms, 96 k-points): from 6 s (bands at 6 k-points) to 13 s (bands at 50 k-points) on 4 vCPUs (AMD EPYC), summing to 28 s.", "r²SCAN+SOC single point with band energies, 2 runs (4 atoms, 96 k-points): 7 s (bands at 118 k-points) and 10 s (bands at 136 k-points) on 16 vCPUs.", "Gaussian-process model of a hybrid's correction to the bands, 3 runs: 1 to 2 s each on 4 vCPUs (AMD EPYC), summing to 5 s.", "HSE06+SOC single point with band energies, 2 runs (4 atoms, 64 k-points, light settings): 24 s (bands at 28 k-points) and 33 s (bands at 20 k-points) on 16 vCPUs.", "BoltzTraP2, band interpolation and Boltzmann transport (4 atoms, 12 bands, 272 irreducible k-points): 8 s on 4 vCPUs (Intel Xeon).", "BoltzTraP2, band interpolation and search for valleys (4 atoms, 12 bands, 272 irreducible k-points): 4 s on 4 vCPUs (Intel Xeon).", "Together these used 23 vCPU-minutes."]}}